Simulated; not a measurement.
{"material": "NiSi on diamond(110)", "family": "contacts to diamond", "design": {"semiconductor": "diamond", "face": "(110)", "contact": "NiSi", "termination": null}, "name": "NiSi on diamond(110)", "semiconductor": "diamond", "semiconductor_face": "(110)", "contact": "NiSi", "contact_structure": "MnP type", "contact_space_group": "Pnma", "spin": "none, so any magnetic order is left out", "terminating_element": null, "segregated_element": null, "method": "Periodic cells of alternating semiconductor and contact, each with two interfaces and its own orientation of the contact, which takes the strain. The learned potential PET-MAD chose each cell's endings and arrangement. Our DFT code then relaxed all but the semiconductor's middle in r²SCAN (PAW, 480 eV). A barrier joins r²SCAN's Fermi level to the bulk's HSE06 band edges through the electrostatic potential in that middle, with spin–orbit coupling in the valence edge. It and the interface energy are means of the cell's two interfaces. The interface energy is against the bulk semiconductor and the strained contact, whose strain energy is the learned potential's, at the chemical potentials given, which are in the middle of any range that is left free, and against the pure element for any added atoms. That with no reservoir has each cell at the potentials that favour it least, of those that the two crystals allow. A relaxation has settled once its forces are under 0.12 eV/Å and the next step promises under 0.03 eV, or once they are under 0.35 eV/Å and two steps have gained under 0.03 eV.", "check_against_measurements": {"summary": "This method failed its comparison with measurements on such contacts. Against published hole barriers of 38 contacts on bare or terminated diamond, it was 0.62 eV off (root mean square), and 0.31 eV too high on average. The difference between two contacts or terminations was 0.66 eV off, which ties with the 0.67 eV of predicting none. Compounds and interface energies are unchecked. That comparison came before terminated faces were made to keep their order, and a rerun of most of those cases was no better. The calculated gap is 5.30 eV, against a measured 5.47 (as quoted by Baumann and Nemanich, Journal of Applied Physics 83, 2072, 1998). So these values are this method's, and aren't known to be a real contact's.", "properties": {}}, "notes": ["every interface is clean and at 0 K; the search lets the outer 3 to 4 Å of each crystal mix, which for a reactive metal can take up most or all of the contact, as that may be only 11 Å thick", "the search is short and can miss the lowest arrangement, and the barriers have no image lowering or band bending", "the k-mesh is shifted to leave out the zone's centre, so states at a band's very edge aren't sampled; a negative barrier means that the Fermi level lies in the band, and its size is rough", "VASP supplied the band edges' small steps from the k-mesh to the true extrema, and the spin–orbit shift"], "electron_barrier_eV": 4.39, "hole_barrier_eV": 0.9, "hse06_band_gap_eV": 5.3, "interface_energy_J_per_m2": 3.64, "interface_energy_with_no_reservoir_J_per_m2": 3.85, "values_are": "means over the cells", "cells_without_a_result": 0, "barrier_standard_error_eV": 0.11, "barrier_standard_error_is": "from these cells' scatter", "chemical_potentials_against_the_elements_eV": {"C": 0.0, "Ni": -0.48, "Si": -0.48}, "cells": [{"contact_face": "(101)", "contact_strains_percent": [6.4, -0.0], "area_angstrom2": 53.8, "formula": "C168Ni32Si32", "electron_barrier_eV": 4.51, "hole_barrier_eV": 0.79, "interface_energy_J_per_m2": 3.71, "rough_electron_barriers_at_the_semiconductors_upper_and_lower_faces_from_the_field_in_its_middle_eV": [4.59, 4.42], "k_mesh": [4, 4, 1], "largest_force_eV_per_angstrom": 0.301, "relaxation_settled": true, "thickest_mixed_layer_angstrom": 0.0, "contact_atoms": 64, "contact_atoms_over_3.6_angstrom_from_the_semiconductors": 36, "structure_from_the_learned_potential": {"lattice_angstrom": [[0.0, 7.121, 0.0], [-7.553, 0.0, 0.0], [0.112, -0.005, 32.745]], "species": ["Si", "Si", "Si", "Si", "Ni", "Ni", "Ni", "Ni", "Ni", "Ni", "Ni", "Ni", "Si", "Si", "Si", "Si", "C", "C", "C", "C", "C", "C", "C", "C", "C", "C", "C", "C", "C", "C", "C", "C", "C", "C", "C", "C", "C", "C", "C", "C", "C", "C", "C", "C", "C", "C", "C", "C", "C", "C", "C", "C", "C", "C", "C", "C", "C", "C", "C", "C", "C", "C", "C", "C", "C", "C", "C", "C", "C", "C", "C", "C", "C", "C", "C", "C", "C", "C", "C", "C", "C", "C", "C", "C", "C", "C", "C", "C", "C", "C", "C", "C", "C", "C", "C", "C", "C", "C", "C", "C", "C", "C", "C", "C", "C", "C", "C", "C", "C", "C", "C", "C", "C", "C", "C", "C", "C", "C", "C", "C", "C", "C", "C", "C", "C", "C", "C", "C", "C", "C", "C", "C", "C", "C", "C", "C", "C", "C", "C", "C", "C", "C", "C", "C", "C", "C", "C", "C", "C", "C", "C", "C", "C", "C", "C", "C", "C", "C", "C", "C", "C", "C", "C", "C", "C", "C", "C", "C", "C", "C", "C", "C", "C", "C", "C", "C", "C", "C", "C", "C", "C", "C", "C", "C", "Si", "Si", "Si", "Si", "Ni", "Ni", "Ni", "Ni", "Ni", "Ni", "Ni", "Ni", "Si", "Si", "Si", "Si", "Si", "Si", "Si", "Si", "Ni", "Ni", "Ni", "Ni", "Ni", "Ni", "Ni", "Ni", "Si", "Si", "Si", "Si", "Si", "Si", "Si", "Si", "Ni", "Ni", "Ni", "Ni", "Ni", "Ni", "Ni", "Ni", "Si", "Si", "Si", "Si"], "cartesian_positions_angstrom": [[-1.246, 1.437, -13.706], [-1.247, 4.997, -13.706], [-5.745, 1.492, -12.975], [-5.745, 5.053, -12.975], [-7.267, 6.842, -12.928], [-7.267, 3.281, -12.928], [-3.457, 4.92, -12.867], [-3.457, 1.36, -12.867], [-5.021, 3.239, -11.61], [-5.021, 6.8, -11.61], [-1.218, 1.402, -11.498], [-1.218, 4.963, -11.497], [-3.116, 4.051, -10.751], [-3.116, 0.492, -10.752], [-6.956, 0.387, -10.725], [-6.955, 3.949, -10.726], [-5.038, 2.559, -9.545], [-5.033, 6.121, -9.545], [-1.261, 1.889, -9.502], [-1.264, 5.45, -9.5], [-2.548, 6.274, -9.438], [-6.322, 5.297, -9.437], [-3.746, 1.755, -9.435], [-2.546, 2.713, -9.438], [-6.324, 1.732, -9.433], [-3.745, 5.312, -9.431], [-7.524, 2.688, -9.416], [-7.527, 6.248, -9.415], [-5.037, 3.532, -8.234], [-5.035, 7.094, -8.235], [-1.259, 0.917, -8.22], [-1.253, 4.478, -8.217], [-2.516, 0.022, -8.171], [-3.784, 4.441, -8.169], [-3.781, 0.881, -8.176], [-6.289, 4.431, -8.173], [-6.289, 0.87, -8.166], [-2.515, 3.588, -8.175], [-7.551, 3.568, -8.163], [-0.001, 0.011, -8.165], [-5.03, 2.662, -6.937], [-1.258, 5.356, -6.929], [-1.265, 1.792, -6.93], [-5.038, 6.224, -6.939], [-2.515, 6.241, -6.92], [-3.781, 5.342, -6.918], [-6.285, 1.777, -6.919], [-7.556, 2.67, -6.915], [-6.287, 5.332, -6.921], [-3.776, 1.776, -6.921], [-7.55, 6.235, -6.918], [-2.517, 2.684, -6.926], [-1.259, 4.454, -5.669], [-5.035, 3.558, -5.668], [-1.26, 0.889, -5.671], [-2.519, 0.002, -5.657], [-3.777, 4.449, -5.664], [-0.003, -0.004, -5.658], [-6.294, 0.883, -5.664], [-7.559, 3.556, -5.658], [-5.034, -0.003, -5.669], [-6.297, 4.442, -5.665], [-2.515, 3.565, -5.662], [-3.778, 0.89, -5.661], [-1.257, 5.342, -4.406], [-2.516, 6.231, -4.402], [-5.035, 2.666, -4.405], [-2.514, 2.674, -4.405], [-3.775, 5.338, -4.405], [-1.26, 1.776, -4.408], [0.003, 6.23, -4.4], [-6.296, 1.777, -4.406], [-7.556, 2.669, -4.401], [-5.035, 6.227, -4.406], [-6.293, 5.334, -4.408], [-3.772, 1.78, -4.403], [0.0, 0.0, -3.147], [-1.259, 4.451, -3.147], [0.0, 3.561, -3.147], [-1.259, 0.89, -3.147], [-5.036, 0.0, -3.147], [-6.294, 4.451, -3.147], [-5.036, 3.561, -3.147], [-6.294, 0.89, -3.147], [-2.518, 0.0, -3.147], [-3.777, 4.451, -3.147], [-2.518, 3.561, -3.147], [-3.777, 0.89, -3.147], [-6.294, 1.78, -1.888], [0.0, 6.231, -1.888], [-6.294, 5.341, -1.888], [0.0, 2.67, -1.888], [-3.777, 1.78, -1.888], [-5.036, 6.231, -1.888], [-3.777, 5.341, -1.888], [-5.036, 2.67, -1.888], [-1.259, 1.78, -1.888], [-2.518, 6.231, -1.888], [-1.259, 5.341, -1.888], [-2.518, 2.67, -1.888], [-5.036, 3.561, -0.629], [-6.294, 0.89, -0.629], [-5.036, 0.0, -0.629], [-6.294, 4.451, -0.629], [-2.518, 3.561, -0.629], [-3.777, 0.89, -0.629], [-2.518, 0.0, -0.629], [-3.777, 4.451, -0.629], [0.0, 3.561, -0.629], [-1.259, 0.89, -0.629], [0.0, 0.0, -0.629], [-1.259, 4.451, -0.629], [-3.777, 5.341, 0.629], [-5.036, 2.67, 0.629], [-3.777, 1.78, 0.629], [-5.036, 6.231, 0.629], [-1.259, 5.341, 0.629], [-2.518, 2.67, 0.629], [-1.259, 1.78, 0.629], [-2.518, 6.231, 0.629], [-6.294, 5.341, 0.629], [-7.553, 2.67, 0.629], [-6.294, 1.78, 0.629], [-7.553, 6.231, 0.629], [-2.518, 0.0, 1.888], [-3.777, 4.451, 1.888], [-2.518, 3.561, 1.888], [-3.777, 0.89, 1.888], [0.0, 0.0, 1.888], [-1.259, 4.451, 1.888], [0.0, 3.561, 1.888], [-1.259, 0.89, 1.888], [-5.036, 0.0, 1.888], [-6.294, 4.451, 1.888], [-5.036, 3.561, 1.888], [-6.294, 0.89, 1.888], [-1.259, 1.78, 3.147], [-2.518, 6.231, 3.147], [-1.259, 5.341, 3.147], [-2.518, 2.67, 3.147], [-6.294, 1.78, 3.147], [-7.553, 6.231, 3.147], [-6.294, 5.341, 3.147], [-7.553, 2.67, 3.147], [-3.777, 1.78, 3.147], [-5.036, 6.231, 3.147], [-3.777, 5.341, 3.147], [-5.036, 2.67, 3.147], [-3.77, 4.456, 4.398], [-1.264, 4.458, 4.402], [-5.034, 3.557, 4.399], [-3.773, 0.893, 4.396], [-1.26, 0.894, 4.4], [-7.55, -0.006, 4.405], [-2.515, 0.011, 4.407], [-5.039, -0.004, 4.404], [-2.516, 3.568, 4.415], [-7.554, 3.56, 4.401], [-6.295, 0.879, 4.413], [-6.293, 4.432, 4.413], [-3.775, 5.354, 5.641], [-3.783, 1.791, 5.64], [-1.261, 5.365, 5.646], [-1.259, 1.796, 5.646], [-7.55, 6.218, 5.653], [-5.039, 6.207, 5.647], [-5.045, 2.651, 5.646], [-0.001, 2.658, 5.646], [-2.519, 2.685, 5.702], [-2.519, 6.258, 5.7], [-6.295, 5.318, 5.7], [-6.3, 1.754, 5.71], [-3.8, 4.472, 6.89], [-3.804, 0.913, 6.891], [-0.026, 7.097, 6.904], [-0.028, 3.534, 6.901], [-1.233, 4.488, 6.907], [-1.233, 0.924, 6.909], [-5.007, 7.081, 6.903], [-5.004, 3.518, 6.909], [-2.521, 0.109, 6.981], [-2.517, 3.665, 6.979], [-6.292, 4.341, 7.01], [-6.293, 0.781, 7.021], [-4.378, 5.732, 8.198], [-4.378, 2.17, 8.201], [-0.664, 5.832, 8.219], [-0.664, 2.271, 8.22], [-2.563, 6.748, 8.973], [-2.562, 3.187, 8.973], [-6.314, 5.014, 9.076], [-6.315, 1.454, 9.08], [-0.329, 3.136, 10.337], [-0.329, 6.697, 10.337], [-4.072, 5.055, 10.401], [-4.072, 1.494, 10.403], [-5.594, 6.827, 10.444], [-5.595, 3.267, 10.444], [-2.54, 6.774, 11.181], [-2.54, 3.214, 11.181], [-0.549, 1.376, 11.741], [-0.549, 4.937, 11.741], [-5.094, 1.417, 12.484], [-5.094, 4.977, 12.484], [-6.615, 3.189, 12.564], [-6.614, 6.75, 12.564], [-2.794, 1.424, 12.645], [-2.794, 4.984, 12.645], [-4.385, 3.194, 13.944], [-4.385, 6.755, 13.944], [-0.551, 1.409, 14.016], [-0.551, 4.969, 14.016], [-2.078, 3.196, 14.093], [-2.078, 6.757, 14.093], [-6.627, 3.193, 14.812], [-6.627, 6.754, 14.812], [-4.601, 1.413, 15.404], [-4.601, 4.974, 15.404], [-1.596, 1.414, 16.126], [-1.596, 4.975, 16.126], [-3.124, 3.188, 16.203], [-3.124, 6.749, 16.203], [-6.842, 1.414, 16.271], [-6.842, 4.975, 16.271], [-0.88, 3.201, 17.571], [-0.88, 6.761, 17.571], [-4.612, 1.407, 17.652], [-4.612, 4.967, 17.652], [-6.132, 3.195, 17.733], [-6.132, 6.756, 17.733], [-3.125, 3.154, 18.479], [-3.125, 6.715, 18.479]]}, "structure_relaxed_in_r2scan": {"lattice_angstrom": [[0.0, 7.121, 0.0], [-7.553, 0.0, 0.0], [0.063, 0.004, 32.77]], "species": ["Si", "Si", "Si", "Si", "Ni", "Ni", "Ni", "Ni", "Ni", "Ni", "Ni", "Ni", "Si", "Si", "Si", "Si", "C", "C", "C", "C", "C", "C", "C", "C", "C", "C", "C", "C", "C", "C", "C", "C", "C", "C", "C", "C", "C", "C", "C", "C", "C", "C", "C", "C", "C", "C", "C", "C", "C", "C", "C", "C", "C", "C", "C", "C", "C", "C", "C", "C", "C", "C", "C", "C", "C", "C", "C", "C", "C", "C", "C", "C", "C", "C", "C", "C", "C", "C", "C", "C", "C", "C", "C", "C", "C", "C", "C", "C", "C", "C", "C", "C", "C", "C", "C", "C", "C", "C", "C", "C", "C", "C", "C", "C", "C", "C", "C", "C", "C", "C", "C", "C", "C", "C", "C", "C", "C", "C", "C", "C", "C", "C", "C", "C", "C", "C", "C", "C", "C", "C", "C", "C", "C", "C", "C", "C", "C", "C", "C", "C", "C", "C", "C", "C", "C", "C", "C", "C", "C", "C", "C", "C", "C", "C", "C", "C", "C", "C", "C", "C", "C", "C", "C", "C", "C", "C", "C", "C", "C", "C", "C", "C", "C", "C", "C", "C", "C", "C", "C", "C", "C", "C", "C", "C", "Si", "Si", "Si", "Si", "Ni", "Ni", "Ni", "Ni", "Ni", "Ni", "Ni", "Ni", "Si", "Si", "Si", "Si", "Si", "Si", "Si", "Si", "Ni", "Ni", "Ni", "Ni", "Ni", "Ni", "Ni", "Ni", "Si", "Si", "Si", "Si", "Si", "Si", "Si", "Si", "Ni", "Ni", "Ni", "Ni", "Ni", "Ni", "Ni", "Ni", "Si", "Si", "Si", "Si"], "cartesian_positions_angstrom": [[-1.271, 1.426, -13.707], [-1.271, 4.986, -13.707], [-5.729, 1.464, -12.954], [-5.73, 5.025, -12.955], [-7.259, 6.811, -12.92], [-7.259, 3.25, -12.92], [-3.455, 4.912, -12.878], [-3.455, 1.351, -12.878], [-5.041, 3.23, -11.64], [-5.042, 6.789, -11.639], [-1.236, 1.45, -11.497], [-1.235, 5.01, -11.497], [-3.135, 4.037, -10.749], [-3.135, 0.476, -10.749], [-6.984, 0.414, -10.718], [-6.984, 3.974, -10.718], [-5.03, 2.543, -9.515], [-5.029, 6.105, -9.512], [-1.252, 1.884, -9.488], [-1.252, 5.445, -9.488], [-2.544, 6.259, -9.437], [-6.318, 5.313, -9.438], [-3.744, 1.749, -9.434], [-2.543, 2.699, -9.436], [-6.318, 1.751, -9.436], [-3.744, 5.308, -9.433], [-7.521, 2.691, -9.411], [-7.522, 6.253, -9.411], [-5.034, 3.54, -8.231], [-5.031, 7.108, -8.232], [-1.258, 0.916, -8.221], [-1.254, 4.472, -8.224], [-2.508, 0.013, -8.175], [-3.777, 4.434, -8.176], [-3.769, 0.874, -8.178], [-6.286, 4.434, -8.178], [-6.291, 0.872, -8.175], [-2.511, 3.579, -8.176], [-7.549, 3.574, -8.164], [-0.003, 0.014, -8.162], [-5.032, 2.658, -6.938], [-1.257, 5.344, -6.937], [-1.258, 1.784, -6.932], [-5.035, 6.216, -6.946], [-2.512, 6.231, -6.923], [-3.78, 5.335, -6.929], [-6.284, 1.777, -6.926], [-7.554, 2.667, -6.925], [-6.287, 5.335, -6.928], [-3.782, 1.773, -6.929], [-7.555, 6.23, -6.921], [-2.515, 2.67, -6.929], [-1.255, 4.451, -5.669], [-5.034, 3.567, -5.678], [-1.256, 0.884, -5.67], [-2.518, 0.0, -5.665], [-3.771, 4.45, -5.668], [0.006, -0.001, -5.667], [-6.289, 0.891, -5.666], [-7.552, 3.556, -5.67], [-5.033, 0.0, -5.683], [-6.297, 4.449, -5.668], [-2.512, 3.559, -5.671], [-3.777, 0.891, -5.665], [-1.257, 5.343, -4.409], [-2.52, 6.23, -4.406], [-5.034, 2.673, -4.414], [-2.517, 2.672, -4.408], [-3.78, 5.337, -4.409], [-1.258, 1.779, -4.411], [0.004, 6.232, -4.409], [-6.292, 1.78, -4.406], [-7.553, 2.671, -4.409], [-5.034, 6.234, -4.414], [-6.29, 5.339, -4.408], [-3.777, 1.779, -4.407], [0.0, 0.0, -3.147], [-1.259, 4.451, -3.147], [0.0, 3.561, -3.147], [-1.259, 0.89, -3.147], [-5.036, 0.0, -3.147], [-6.294, 4.451, -3.147], [-5.036, 3.561, -3.147], [-6.294, 0.89, -3.147], [-2.518, 0.0, -3.147], [-3.777, 4.451, -3.147], [-2.518, 3.561, -3.147], [-3.777, 0.89, -3.147], [-6.294, 1.78, -1.888], [0.0, 6.231, -1.888], [-6.294, 5.341, -1.888], [0.0, 2.67, -1.888], [-3.777, 1.78, -1.888], [-5.036, 6.231, -1.888], [-3.777, 5.341, -1.888], [-5.036, 2.67, -1.888], [-1.259, 1.78, -1.888], [-2.518, 6.231, -1.888], [-1.259, 5.341, -1.888], [-2.518, 2.67, -1.888], [-5.036, 3.561, -0.629], [-6.294, 0.89, -0.629], [-5.036, 0.0, -0.629], [-6.294, 4.451, -0.629], [-2.518, 3.561, -0.629], [-3.777, 0.89, -0.629], [-2.518, 0.0, -0.629], [-3.777, 4.451, -0.629], [0.0, 3.561, -0.629], [-1.259, 0.89, -0.629], [0.0, 0.0, -0.629], [-1.259, 4.451, -0.629], [-3.777, 5.341, 0.629], [-5.036, 2.67, 0.629], [-3.777, 1.78, 0.629], [-5.036, 6.231, 0.629], [-1.259, 5.341, 0.629], [-2.518, 2.67, 0.629], [-1.259, 1.78, 0.629], [-2.518, 6.231, 0.629], [-6.294, 5.341, 0.629], [-7.553, 2.67, 0.629], [-6.294, 1.78, 0.629], [-7.553, 6.231, 0.629], [-2.518, 0.0, 1.888], [-3.777, 4.451, 1.888], [-2.518, 3.561, 1.888], [-3.777, 0.89, 1.888], [0.0, 0.0, 1.888], [-1.259, 4.451, 1.888], [0.0, 3.561, 1.888], [-1.259, 0.89, 1.888], [-5.036, 0.0, 1.888], [-6.294, 4.451, 1.888], [-5.036, 3.561, 1.888], [-6.294, 0.89, 1.888], [-1.259, 1.78, 3.147], [-2.518, 6.231, 3.147], [-1.259, 5.341, 3.147], [-2.518, 2.67, 3.147], [-6.294, 1.78, 3.147], [-7.553, 6.231, 3.147], [-6.294, 5.341, 3.147], [-7.553, 2.67, 3.147], [-3.777, 1.78, 3.147], [-5.036, 6.231, 3.147], [-3.777, 5.341, 3.147], [-5.036, 2.67, 3.147], [-3.769, 4.453, 4.401], [-1.259, 4.456, 4.407], [-5.037, 3.563, 4.403], [-3.769, 0.892, 4.4], [-1.263, 0.891, 4.405], [-7.549, -0.003, 4.407], [-2.518, 0.005, 4.416], [-5.038, 0.001, 4.407], [-2.515, 3.573, 4.412], [-7.548, 3.56, 4.404], [-6.294, 0.874, 4.415], [-6.293, 4.436, 4.416], [-3.775, 5.355, 5.641], [-3.777, 1.79, 5.643], [-1.257, 5.359, 5.655], [-1.258, 1.792, 5.657], [-7.55, 6.222, 5.656], [-5.039, 6.214, 5.654], [-5.038, 2.654, 5.649], [-0.001, 2.66, 5.651], [-2.515, 2.688, 5.691], [-2.515, 6.253, 5.702], [-6.295, 5.324, 5.704], [-6.297, 1.766, 5.702], [-3.804, 4.471, 6.886], [-3.806, 0.913, 6.892], [-0.027, 7.095, 6.911], [-0.031, 3.533, 6.907], [-1.232, 4.481, 6.914], [-1.23, 0.919, 6.919], [-5.01, 7.096, 6.91], [-5.008, 3.533, 6.909], [-2.522, 0.106, 6.967], [-2.521, 3.662, 6.96], [-6.295, 4.326, 6.986], [-6.295, 0.772, 6.988], [-4.345, 5.755, 8.191], [-4.348, 2.196, 8.194], [-0.641, 5.819, 8.224], [-0.64, 2.259, 8.225], [-2.541, 6.788, 8.974], [-2.541, 3.228, 8.972], [-6.287, 5.011, 9.114], [-6.288, 1.449, 9.116], [-0.314, 3.135, 10.35], [-0.314, 6.694, 10.35], [-4.062, 5.031, 10.391], [-4.062, 1.471, 10.392], [-5.591, 6.806, 10.425], [-5.592, 3.245, 10.425], [-2.495, 6.769, 11.182], [-2.496, 3.209, 11.18], [-0.552, 1.372, 11.721], [-0.552, 4.933, 11.721], [-5.082, 1.41, 12.454], [-5.082, 4.971, 12.454], [-6.599, 3.186, 12.567], [-6.599, 6.747, 12.566], [-2.794, 1.427, 12.638], [-2.794, 4.988, 12.638], [-4.397, 3.188, 13.959], [-4.397, 6.749, 13.959], [-0.564, 1.406, 14.009], [-0.564, 4.966, 14.009], [-2.095, 3.192, 14.115], [-2.094, 6.752, 14.115], [-6.619, 3.188, 14.815], [-6.619, 6.749, 14.815], [-4.627, 1.408, 15.425], [-4.627, 4.968, 15.424], [-1.598, 1.412, 16.124], [-1.598, 4.972, 16.124], [-3.13, 3.186, 16.23], [-3.13, 6.747, 16.23], [-6.849, 1.408, 16.279], [-6.849, 4.969, 16.279], [-0.905, 3.208, 17.603], [-0.905, 6.769, 17.603], [-4.653, 1.406, 17.674], [-4.653, 4.967, 17.674], [-6.17, 3.191, 17.787], [-6.17, 6.751, 17.787], [-3.148, 3.153, 18.518], [-3.148, 6.714, 18.518]]}}, {"contact_face": "(001)", "contact_strains_percent": [6.4, -1.4], "area_angstrom2": 35.9, "formula": "C96Ni16Si20", "electron_barrier_eV": 4.28, "hole_barrier_eV": 1.02, "interface_energy_J_per_m2": 3.56, "k_mesh": [6, 6, 1], "largest_force_eV_per_angstrom": 0.245, "relaxation_settled": true, "thickest_mixed_layer_angstrom": 0.0, "contact_atoms": 36, "contact_atoms_over_3.6_angstrom_from_the_semiconductors": 20, "structure_from_the_learned_potential": {"lattice_angstrom": [[5.035, 3.561, 0.0], [-5.035, 3.561, 0.0], [-0.015, -1.296, 27.965]], "species": ["Si", "Si", "Ni", "Ni", "Ni", "Ni", "Si", "Si", "Si", "Si", "C", "C", "C", "C", "C", "C", "C", "C", "C", "C", "C", "C", "C", "C", "C", "C", "C", "C", "C", "C", "C", "C", "C", "C", "C", "C", "C", "C", "C", "C", "C", "C", "C", "C", "C", "C", "C", "C", "C", "C", "C", "C", "C", "C", "C", "C", "C", "C", "C", "C", "C", "C", "C", "C", "C", "C", "C", "C", "C", "C", "C", "C", "C", "C", "C", "C", "C", "C", "C", "C", "C", "C", "C", "C", "C", "C", "C", "C", "C", "C", "C", "C", "C", "C", "C", "C", "C", "C", "C", "C", "C", "C", "C", "C", "C", "C", "Si", "Si", "Si", "Si", "Ni", "Ni", "Ni", "Ni", "Si", "Si", "Si", "Si", "Ni", "Ni", "Ni", "Ni", "Si", "Si", "Si", "Si", "Ni", "Ni", "Ni", "Ni", "Si", "Si"], "cartesian_positions_angstrom": [[-2.197, 2.856, -10.77], [2.838, 2.856, -10.77], [1.3, 1.038, -10.119], [1.3, 4.599, -10.121], [-1.183, 4.652, -9.77], [-1.183, 1.092, -9.769], [0.076, 2.918, -9.008], [0.076, 6.478, -9.008], [-2.648, 4.232, -8.104], [2.386, 4.239, -8.105], [0.017, 2.563, -7.048], [0.016, 6.119, -7.049], [-1.306, 5.363, -6.922], [-1.303, 1.804, -6.92], [1.314, 1.76, -6.902], [1.314, 5.322, -6.898], [-2.524, 2.723, -6.879], [2.511, 2.728, -6.88], [5.042, 3.554, -5.733], [0.003, 3.555, -5.728], [3.779, 4.443, -5.683], [-1.263, 4.441, -5.682], [-3.768, 4.448, -5.652], [1.267, 4.444, -5.657], [2.524, 3.574, -5.619], [-2.517, 3.567, -5.621], [0.001, 6.233, -4.43], [-0.003, 2.67, -4.429], [-1.251, 1.778, -4.412], [-1.246, 5.339, -4.409], [2.526, 2.668, -4.393], [1.251, 5.336, -4.406], [1.254, 1.783, -4.4], [-2.516, 2.665, -4.394], [-2.518, 3.561, -3.147], [1.259, 4.451, -3.147], [0.0, 0.0, -3.147], [-1.259, 4.451, -3.147], [0.0, 3.561, -3.147], [-1.259, 0.89, -3.147], [2.518, 3.561, -3.147], [1.259, 0.89, -3.147], [-1.259, 5.341, -1.888], [-2.518, 2.67, -1.888], [1.259, 1.78, -1.888], [0.0, 6.231, -1.888], [1.259, 5.341, -1.888], [0.0, 2.67, -1.888], [-1.259, 1.78, -1.888], [2.518, 2.67, -1.888], [0.0, 0.0, -0.629], [-1.259, 4.451, -0.629], [2.518, 3.561, -0.629], [1.259, 0.89, -0.629], [-2.518, 3.561, -0.629], [1.259, 4.451, -0.629], [0.0, 3.561, -0.629], [-1.259, 0.89, -0.629], [1.259, 1.78, 0.629], [0.0, 6.231, 0.629], [-1.259, 1.78, 0.629], [2.518, 2.67, 0.629], [-1.259, 5.341, 0.629], [-2.518, 2.67, 0.629], [1.259, 5.341, 0.629], [0.0, 2.67, 0.629], [2.518, 3.561, 1.888], [1.259, 0.89, 1.888], [0.0, 3.561, 1.888], [-1.259, 0.89, 1.888], [0.0, 0.0, 1.888], [-1.259, 4.451, 1.888], [-2.518, 3.561, 1.888], [1.259, 4.451, 1.888], [-1.259, 1.78, 3.147], [2.518, 2.67, 3.147], [1.259, 5.341, 3.147], [0.0, 2.67, 3.147], [1.259, 1.78, 3.147], [0.0, 6.231, 3.147], [-1.259, 5.341, 3.147], [-2.518, 2.67, 3.147], [-0.0, 3.561, 4.394], [-0.015, 0.0, 4.398], [-3.778, 4.445, 4.395], [1.268, 4.45, 4.404], [-1.265, 4.446, 4.41], [3.759, 4.451, 4.407], [2.517, 3.552, 4.43], [-2.518, 3.564, 4.424], [-0.004, 2.653, 5.616], [-0.003, 6.211, 5.618], [1.246, 1.771, 5.649], [1.254, 5.341, 5.654], [-1.261, 5.343, 5.686], [-1.257, 1.779, 5.691], [2.506, 2.665, 5.727], [-2.519, 2.671, 5.717], [1.212, 0.899, 6.894], [0.011, 3.499, 6.875], [1.211, 4.46, 6.891], [0.013, 7.057, 6.878], [3.828, 4.414, 6.933], [-1.209, 4.418, 6.928], [-2.527, 3.654, 7.034], [2.506, 3.655, 7.037], [0.181, 5.558, 8.104], [0.18, 2.0, 8.104], [-2.594, 3.283, 8.989], [2.442, 3.283, 8.99], [-1.323, 1.544, 9.708], [-1.323, 5.104, 9.708], [1.232, 1.593, 10.109], [1.232, 5.154, 10.11], [-0.316, 3.342, 10.726], [-0.316, 6.902, 10.726], [-2.21, 1.566, 11.828], [-2.21, 5.127, 11.828], [1.317, 3.34, 12.282], [-3.719, 3.34, 12.282], [-1.2, 3.34, 12.931], [3.835, 3.34, 12.931], [0.351, 5.121, 13.435], [0.351, 1.56, 13.435], [2.168, 3.339, 14.48], [-2.868, 3.339, 14.48], [-1.317, 1.558, 14.979], [-1.317, 5.118, 14.979], [1.199, 5.12, 15.632], [1.199, 1.559, 15.632], [-0.299, 3.334, 16.094], [-0.299, 6.894, 16.094]]}, "structure_relaxed_in_r2scan": {"lattice_angstrom": [[5.035, 3.561, 0.0], [-5.035, 3.561, 0.0], [0.114, -1.468, 27.601]], "species": ["Si", "Si", "Ni", "Ni", "Ni", "Ni", "Si", "Si", "Si", "Si", "C", "C", "C", "C", "C", "C", "C", "C", "C", "C", "C", "C", "C", "C", "C", "C", "C", "C", "C", "C", "C", "C", "C", "C", "C", "C", "C", "C", "C", "C", "C", "C", "C", "C", "C", "C", "C", "C", "C", "C", "C", "C", "C", "C", "C", "C", "C", "C", "C", "C", "C", "C", "C", "C", "C", "C", "C", "C", "C", "C", "C", "C", "C", "C", "C", "C", "C", "C", "C", "C", "C", "C", "C", "C", "C", "C", "C", "C", "C", "C", "C", "C", "C", "C", "C", "C", "C", "C", "C", "C", "C", "C", "C", "C", "C", "C", "Si", "Si", "Si", "Si", "Ni", "Ni", "Ni", "Ni", "Si", "Si", "Si", "Si", "Ni", "Ni", "Ni", "Ni", "Si", "Si", "Si", "Si", "Ni", "Ni", "Ni", "Ni", "Si", "Si"], "cartesian_positions_angstrom": [[-2.224, 2.97, -10.597], [2.811, 2.971, -10.597], [1.224, 1.184, -10.065], [1.224, 4.746, -10.065], [-1.243, 4.774, -9.519], [-1.243, 1.213, -9.518], [0.094, 3.007, -8.95], [0.093, 6.567, -8.948], [-2.812, 4.192, -8.087], [2.224, 4.194, -8.086], [0.02, 2.592, -7.014], [0.015, 6.146, -7.012], [-1.314, 5.385, -6.955], [-1.307, 1.827, -6.953], [1.299, 1.766, -6.875], [1.301, 5.33, -6.874], [-2.542, 2.723, -6.875], [2.49, 2.724, -6.874], [5.038, 3.559, -5.719], [-0.0, 3.563, -5.719], [3.776, 4.45, -5.696], [-1.267, 4.449, -5.697], [-3.778, 4.452, -5.638], [1.261, 4.452, -5.639], [2.522, 3.577, -5.622], [-2.519, 3.574, -5.62], [-0.006, 6.231, -4.424], [-0.004, 2.674, -4.424], [-1.25, 1.783, -4.413], [-1.255, 5.343, -4.414], [2.52, 2.668, -4.397], [1.253, 5.343, -4.396], [1.25, 1.78, -4.394], [-2.51, 2.667, -4.395], [-2.518, 3.561, -3.147], [1.259, 4.451, -3.147], [0.0, 0.0, -3.147], [-1.259, 4.451, -3.147], [0.0, 3.561, -3.147], [-1.259, 0.89, -3.147], [2.518, 3.561, -3.147], [1.259, 0.89, -3.147], [-1.259, 5.341, -1.888], [-2.518, 2.67, -1.888], [1.259, 1.78, -1.888], [0.0, 6.231, -1.888], [1.259, 5.341, -1.888], [0.0, 2.67, -1.888], [-1.259, 1.78, -1.888], [2.518, 2.67, -1.888], [0.0, 0.0, -0.629], [-1.259, 4.451, -0.629], [2.518, 3.561, -0.629], [1.259, 0.89, -0.629], [-2.518, 3.561, -0.629], [1.259, 4.451, -0.629], [0.0, 3.561, -0.629], [-1.259, 0.89, -0.629], [1.259, 1.78, 0.629], [0.0, 6.231, 0.629], [-1.259, 1.78, 0.629], [2.518, 2.67, 0.629], [-1.259, 5.341, 0.629], [-2.518, 2.67, 0.629], [1.259, 5.341, 0.629], [0.0, 2.67, 0.629], [2.518, 3.561, 1.888], [1.259, 0.89, 1.888], [0.0, 3.561, 1.888], [-1.259, 0.89, 1.888], [0.0, 0.0, 1.888], [-1.259, 4.451, 1.888], [-2.518, 3.561, 1.888], [1.259, 4.451, 1.888], [-1.259, 1.78, 3.147], [2.518, 2.67, 3.147], [1.259, 5.341, 3.147], [0.0, 2.67, 3.147], [1.259, 1.78, 3.147], [0.0, 6.231, 3.147], [-1.259, 5.341, 3.147], [-2.518, 2.67, 3.147], [-0.003, 3.566, 4.395], [-0.004, 0.004, 4.396], [-3.769, 4.45, 4.395], [1.267, 4.453, 4.397], [-1.266, 4.448, 4.416], [3.769, 4.446, 4.414], [2.52, 3.56, 4.423], [-2.514, 3.56, 4.423], [-0.001, 2.66, 5.622], [-0.001, 6.218, 5.621], [1.256, 1.783, 5.636], [1.262, 5.349, 5.636], [-1.258, 5.349, 5.694], [-1.252, 1.784, 5.692], [2.513, 2.674, 5.719], [-2.513, 2.674, 5.72], [1.214, 0.91, 6.874], [0.025, 3.514, 6.875], [1.215, 4.473, 6.872], [0.023, 7.073, 6.873], [3.824, 4.411, 6.951], [-1.21, 4.414, 6.953], [-2.538, 3.651, 7.013], [2.495, 3.649, 7.013], [0.287, 5.6, 8.088], [0.286, 2.037, 8.087], [-2.614, 3.228, 8.95], [2.421, 3.228, 8.95], [-1.279, 1.462, 9.527], [-1.279, 5.023, 9.527], [1.289, 1.491, 10.065], [1.289, 5.052, 10.065], [-0.299, 3.265, 10.6], [-0.299, 6.826, 10.6], [-2.12, 1.492, 11.707], [-2.12, 5.053, 11.707], [1.368, 3.268, 12.115], [-3.667, 3.268, 12.115], [-1.151, 3.272, 12.815], [3.884, 3.272, 12.814], [0.425, 5.051, 13.275], [0.425, 1.491, 13.275], [2.201, 3.28, 14.328], [-2.834, 3.28, 14.328], [-1.258, 1.498, 14.791], [-1.258, 5.058, 14.791], [1.259, 5.062, 15.488], [1.259, 1.502, 15.488], [-0.29, 3.278, 15.899], [-0.29, 6.838, 15.9]]}}], "notes_on_the_results": {"notes": ["the search could add or remove atoms at the chemical potentials given, as if from a reservoir, and the interface energy includes what that gained; had the two crystals been their only source, with pure elements left over, the same cells would give 3.85 J/m², or less if those elements reacted in turn"]}, "run_times": ["structure search with the learned potential PET-MAD, 4 runs (132 to 236 atoms): 1,350 to 2,033 s each on 16 vCPUs (AMD EPYC).", "r²SCAN relaxation in our DFT code, 2 runs (132 to 232 atoms): 142 to 254 s each on 16 vCPUs (AMD EPYC).", "r²SCAN single point in our DFT code (232 atoms): 1,440 s on 16 vCPUs (Intel Xeon).", "r²SCAN single point in our DFT code (132 atoms): 73 s on 16 vCPUs (AMD EPYC)."]}